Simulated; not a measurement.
{"material": "amorphous Al₀.₉P₀.₁O₁.₆ on Ge", "family": "amorphous insulators on silicon, germanium and other cubic channels", "design": {"channel": "Ge", "host": "Al", "guest": "P", "share": 0.1, "nitrogen": 0}, "what": "one periodic stack of amorphous Al₀.₉P₀.₁O₁.₆ and Ge(001), with two interfaces", "formula": "Al52Ge88O109P6", "method": "A stack is periodic, with two abrupt interfaces on Ge(001), and has no native oxide, interlayer, hydrogen or fixed charge. The insulator has just enough extra anions to take the electrons of the faces' cut bonds. The insulator was melted and quenched between the faces by the learned potential PET-MAD, with every mass set to 25 u, under restraints that keep the channel whole, its back bonds free of anions, the anions apart and the film unpolarised. Then r²SCAN relaxed it for up to about eight steps at one k-point, with the channel's inner planes held, and lined up the two sides by the potentials at their atoms. The insulator's edges are medians over 6 cells of the glass alone, which PET-MAD quenched and r²SCAN relaxed. They are from PBE0 with 1/ε∞ of exact exchange, in one snapshot of PET-MAD's zero-point and 300 K vibrations. The channel's edges are HSE06's at r²SCAN's lattice, with the valence edge raised as spin–orbit coupling raises r²SCAN's. The code is our DFT code, but for the channel's lattice and spin–orbit shift and the glass's ε∞, which are VASP's.", "check_against_measurements": {"summary": "This method failed its check, against internal photoemission from one group on 12 channels and photoemission from seven groups on silicon. Between channels, a change in the insulator's conduction edge over the channel's valence edge was 0.68 eV off (root mean square), where 0.5 was allowed and predicting no change gives 0.70. A change of insulator was 0.69 eV off for electrons, against 0.64, and 0.87 for holes, against 0.92. Without silica, both were about twice as far off as predicting no change. Against internal photoemission, the conduction edges of insulators other than silica lay 0.5 eV too low on silicon, on average, and 0.5 eV too high on germanium. Barriers for holes were 0.7 eV too high on average, and Al₂O₃'s and HfO₂'s on silicon 0.9 to 2.3 eV too high. Nine of the alloy channels weren't compared, SiGe among them. The channel's gap, which the barrier for electrons subtracts, is unchecked, as are the density, the permittivity and the bonds.", "properties": {}}, "caveats": ["The potential feels no long-range field, and it sets where the ions near the interface end up, and so the interface's dipole. Melting eight pairs again in r²SCAN moved their mean barriers by up to 0.7 eV, and the standard errors leave that out.", "A stack has a gap if r²SCAN gives it over 0.3 eV at its one k-point. The others are averaged in, and the mean is unsound if they are the majority.", "By our own rule, a cell is partly crystallised if its cations' strongest Bragg peak is over half a perfect crystal's. Glassy ones have 0.15 to 0.4 of it, and some lie between.", "The hybrid's gaps of these glasses can miss those of real films by about 2 eV either way. Silica's is 9.9 eV against a measured 8.9 (Afanas'ev and Stesmans, 2000)."], "against_photoemission": "This very pair wasn't compared. In the check's Al₂O₃ on Ge, the insulator's conduction edge over the channel's valence edge is 0.58 eV above one group's measured value, and the barrier for holes is 0.48 eV above what follows from that group's gap of the insulator. This design may miss by another amount.", "this_stack": {"electron_barrier_ev": 3.205, "hole_barrier_ev": 3.758, "r2scan_gap_at_one_k_point_ev": 0.825}, "mean_of_all_stacks": {"electron_barrier_ev": 2.834, "hole_barrier_ev": 4.129, "percent_with_a_gap": 90.0}, "partly_crystallised": false, "strongest_bragg_peak_of_the_cations": 0.181, "mean_atom_of_the_channel_faces": {"bonds_to_insulator_anions": 2.0, "bonds_to_insulator_cations": 0.062, "bonds_along_the_face": 0.0, "share_with_under_four_bonds": 0.0}, "largest_force_left_ev_angstrom": 0.118, "quench_ps": 13.8, "structure_from_learned_potential": {"lattice_angstrom": [[11.361, 0.0, 0.0], [0.0, 11.361, 0.0], [0.0, 0.0, 31.768]], "sites_fractional": [["Ge", 0.0098, 0.0174, 0.4445], ["Ge", 0.2755, 0.2881, 0.4499], ["Ge", 0.026, 0.5109, 0.4396], ["Ge", 0.2145, 0.7291, 0.4385], ["Ge", 0.5279, 0.0035, 0.4458], ["Ge", 0.7305, 0.2262, 0.439], ["Ge", 0.4747, 0.5265, 0.4529], ["Ge", 0.7809, 0.7625, 0.4443], ["Ge", 0.1389, 0.3737, 0.3989], ["Ge", 0.3783, 0.1286, 0.409], ["Ge", 0.115, 0.8787, 0.3991], ["Ge", 0.3709, 0.6368, 0.3986], ["Ge", 0.6181, 0.3927, 0.4084], ["Ge", 0.8745, 0.1202, 0.3975], ["Ge", 0.6386, 0.8726, 0.4002], ["Ge", 0.8835, 0.6246, 0.3994], ["Ge", 0.003, 0.2518, 0.3577], ["Ge", 0.2539, 0.0043, 0.3603], ["Ge", 0.9986, 0.7515, 0.355], ["Ge", 0.2554, 0.5024, 0.3554], ["Ge", 0.5006, 0.2543, 0.3613], ["Ge", 0.7509, 0.9982, 0.3547], ["Ge", 0.5047, 0.7555, 0.3573], ["Ge", 0.7497, 0.5004, 0.3593], ["Ge", 0.125, 0.125, 0.3129], ["Ge", 0.375, 0.375, 0.3129], ["Ge", 0.125, 0.625, 0.3129], ["Ge", 0.375, 0.875, 0.3129], ["Ge", 0.625, 0.125, 0.3129], ["Ge", 0.875, 0.375, 0.3129], ["Ge", 0.625, 0.625, 0.3129], ["Ge", 0.875, 0.875, 0.3129], ["Ge", 0.0, 0.0, 0.2682], ["Ge", 0.25, 0.25, 0.2682], ["Ge", 0.0, 0.5, 0.2682], ["Ge", 0.25, 0.75, 0.2682], ["Ge", 0.5, 0.0, 0.2682], ["Ge", 0.75, 0.25, 0.2682], ["Ge", 0.5, 0.5, 0.2682], ["Ge", 0.75, 0.75, 0.2682], ["Ge", 0.125, 0.375, 0.2235], ["Ge", 0.375, 0.125, 0.2235], ["Ge", 0.125, 0.875, 0.2235], ["Ge", 0.375, 0.625, 0.2235], ["Ge", 0.625, 0.375, 0.2235], ["Ge", 0.875, 0.125, 0.2235], ["Ge", 0.625, 0.875, 0.2235], ["Ge", 0.875, 0.625, 0.2235], ["Ge", 0.0, 0.25, 0.1788], ["Ge", 0.25, 0.0, 0.1788], ["Ge", 0.0, 0.75, 0.1788], ["Ge", 0.25, 0.5, 0.1788], ["Ge", 0.5, 0.25, 0.1788], ["Ge", 0.75, 0.0, 0.1788], ["Ge", 0.5, 0.75, 0.1788], ["Ge", 0.75, 0.5, 0.1788], ["Ge", 0.125, 0.125, 0.1341], ["Ge", 0.375, 0.375, 0.1341], ["Ge", 0.125, 0.625, 0.1341], ["Ge", 0.375, 0.875, 0.1341], ["Ge", 0.625, 0.125, 0.1341], ["Ge", 0.875, 0.375, 0.1341], ["Ge", 0.625, 0.625, 0.1341], ["Ge", 0.875, 0.875, 0.1341], ["Ge", 0.0063, 0.0008, 0.0891], ["Ge", 0.2499, 0.2501, 0.0927], ["Ge", 0.9986, 0.5009, 0.0872], ["Ge", 0.2541, 0.7504, 0.0876], ["Ge", 0.5037, 0.9987, 0.0877], ["Ge", 0.7527, 0.2489, 0.0861], ["Ge", 0.5051, 0.4975, 0.0897], ["Ge", 0.7543, 0.7446, 0.0867], ["Ge", 0.1341, 0.3759, 0.0483], ["Ge", 0.3727, 0.1301, 0.0485], ["Ge", 0.1308, 0.8773, 0.0433], ["Ge", 0.3937, 0.6327, 0.0451], ["Ge", 0.6162, 0.3695, 0.0416], ["Ge", 0.9041, 0.1421, 0.0432], ["Ge", 0.6366, 0.878, 0.0418], ["Ge", 0.8782, 0.6203, 0.0374], ["Ge", 0.0579, 0.2469, 0.9926], ["Ge", 0.2479, 0.0192, 0.0017], ["Ge", 0.9881, 0.7786, 0.9961], ["Ge", 0.2672, 0.4983, 0.0087], ["Ge", 0.452, 0.2734, 0.998], ["Ge", 0.7942, 0.9922, 0.0068], ["Ge", 0.5343, 0.7346, 0.9938], ["Ge", 0.7336, 0.4953, 0.995], ["Al", 0.352, 0.0977, 0.5598], ["O", 0.3509, 0.4768, 0.6509], ["Al", 0.466, 0.5431, 0.5541], ["Al", 0.5052, 0.9984, 0.6514], ["O", 0.0587, 0.3279, 0.9472], ["Al", 0.7031, 0.3749, 0.9019], ["O", 0.8895, 0.4069, 0.7], ["P", 0.1211, 0.0947, 0.8698], ["O", 0.7048, 0.6352, 0.7195], ["O", 0.3368, 0.9688, 0.961], ["O", 0.862, 0.6017, 0.6509], ["Al", 0.1734, 0.6359, 0.9258], ["Al", 0.9101, 0.324, 0.5135], ["Al", 0.1163, 0.14, 0.5091], ["O", 0.3972, 0.9151, 0.8834], ["O", 0.2787, 0.234, 0.677], ["O", 0.8548, 0.7941, 0.5561], ["P", 0.0795, 0.8762, 0.5914], ["O", 0.6667, 0.6486, 0.8107], ["O", 0.9553, 0.986, 0.6734], ["O", 0.5832, 0.1172, 0.7521], ["O", 0.7163, 0.6778, 0.4843], ["Al", 0.3625, 0.2886, 0.7231], ["O", 0.118, 0.7791, 0.7976], ["Al", 0.2966, 0.4907, 0.7898], ["O", 0.5105, 0.3245, 0.7022], ["Al", 0.1447, 0.3527, 0.9001], ["O", 0.2805, 0.8082, 0.4794], ["O", 0.399, 0.0646, 0.6147], ["O", 0.7724, 0.0143, 0.5356], ["O", 0.5004, 0.7145, 0.7689], ["Al", 0.416, 0.6182, 0.6486], ["O", 0.7659, 0.2386, 0.7062], ["Al", 0.8195, 0.3115, 0.658], ["O", 0.5912, 0.4475, 0.5589], ["O", 0.0535, 0.7566, 0.9451], ["O", 0.7324, 0.103, 0.9725], ["Al", 0.6188, 0.2056, 0.7092], ["O", 0.466, 0.6237, 0.504], ["O", 0.4754, 0.8475, 0.6313], ["O", 0.5818, 0.0072, 0.9273], ["O", 0.7369, 0.7595, 0.884], ["Al", 0.9763, 0.7631, 0.8184], ["O", 0.0212, 0.2377, 0.5413], ["O", 0.9283, 0.3826, 0.6239], ["Al", 0.2003, 0.4685, 0.6393], ["Al", 0.7373, 0.7041, 0.5373], ["Al", 0.7972, 0.8992, 0.8716], ["O", 0.5046, 0.9069, 0.487], ["Al", 0.3535, 0.2084, 0.6299], ["O", 0.0983, 0.9972, 0.9033], ["O", 0.4499, 0.1835, 0.532], ["O", 0.1125, 0.1379, 0.4521], ["Al", 0.8868, 0.9229, 0.5238], ["O", 0.235, 0.039, 0.5274], ["Al", 0.0507, 0.5144, 0.8494], ["O", 0.0895, 0.5774, 0.642], ["O", 0.9451, 0.8502, 0.8636], ["O", 0.8564, 0.0157, 0.7551], ["O", 0.3794, 0.4049, 0.461], ["O", 0.7204, 0.5411, 0.8926], ["O", 0.1783, 0.5581, 0.8193], ["O", 0.4713, 0.3024, 0.6162], ["O", 0.4396, 0.1966, 0.949], ["O", 0.5301, 0.3938, 0.8957], ["O", 0.2101, 0.0394, 0.8379], ["O", 0.1583, 0.7466, 0.8795], ["O", 0.5225, 0.6428, 0.8779], ["P", 0.7921, 0.9178, 0.7777], ["O", 0.8265, 0.1673, 0.6267], ["Al", 0.1186, 0.2419, 0.6806], ["Al", 0.1267, 0.7175, 0.6587], ["P", 0.388, 0.7123, 0.7394], ["O", 0.8794, 0.8851, 0.978], ["O", 0.8952, 0.2921, 0.7881], ["Al", 0.5128, 0.3027, 0.5611], ["Al", 0.5006, 0.6461, 0.822], ["O", 0.8307, 0.3752, 0.5529], ["O", 0.0158, 0.7789, 0.618], ["O", 0.3698, 0.738, 0.8349], ["O", 0.4636, 0.9825, 0.7078], ["Al", 0.2352, 0.8843, 0.5232], ["O", 0.6304, 0.1182, 0.4674], ["Al", 0.7012, 0.1362, 0.5206], ["Al", 0.4765, 0.7856, 0.5184], ["O", 0.3633, 0.848, 0.5525], ["O", 0.1433, 0.1198, 0.9813], ["O", 0.7543, 0.9531, 0.8221], ["Al", 0.7089, 0.6294, 0.6669], ["Al", 0.3443, 0.8001, 0.6056], ["Al", 0.156, 0.8401, 0.7463], ["O", 0.4177, 0.1333, 0.8748], ["P", 0.6881, 0.0899, 0.9261], ["O", 0.8018, 0.2303, 0.4897], ["O", 0.721, 0.7578, 0.6324], ["O", 0.1542, 0.4054, 0.588], ["O", 0.5698, 0.5575, 0.6501], ["Al", 0.6136, 0.8347, 0.6047], ["O", 0.1049, 0.5184, 0.9009], ["Al", 0.4253, 0.2743, 0.8997], ["Al", 0.9528, 0.0758, 0.6318], ["O", 0.6853, 0.8699, 0.7538], ["Al", 0.7346, 0.4486, 0.5833], ["O", 0.1801, 0.1972, 0.8918], ["O", 0.3077, 0.3804, 0.8918], ["Al", 0.6396, 0.6651, 0.9153], ["Al", 0.3647, 0.0177, 0.8413], ["Al", 0.9731, 0.4887, 0.6636], ["Al", 0.7743, 0.6254, 0.8514], ["Al", 0.8935, 0.2889, 0.7364], ["O", 0.8731, 0.8657, 0.4697], ["Al", 0.6804, 0.1292, 0.6137], ["O", 0.7753, 0.5985, 0.5751], ["O", 0.6474, 0.2073, 0.5661], ["O", 0.0047, 0.1308, 0.8491], ["O", 0.9304, 0.6174, 0.8361], ["O", 0.996, 0.9824, 0.5868], ["O", 0.6474, 0.624, 0.972], ["Al", 0.4121, 0.5022, 0.884], ["Al", 0.2212, 0.7077, 0.8308], ["Al", 0.6605, 0.7164, 0.7598], ["O", 0.289, 0.3734, 0.7575], ["Al", 0.5379, 0.4028, 0.6528], ["O", 0.0097, 0.1929, 0.7159], ["Al", 0.8591, 0.7075, 0.6081], ["O", 0.0542, 0.3624, 0.8512], ["P", 0.4622, 0.0539, 0.7498], ["O", 0.8142, 0.3352, 0.8676], ["O", 0.3158, 0.6074, 0.7533], ["O", 0.2667, 0.2135, 0.5834], ["Al", 0.0612, 0.8517, 0.9007], ["O", 0.4421, 0.6953, 0.6966], ["O", 0.6931, 0.3771, 0.6341], ["O", 0.3831, 0.4154, 0.5485], ["O", 0.4237, 0.6492, 0.5909], ["O", 0.6346, 0.983, 0.6118], ["O", 0.7863, 0.0221, 0.9031], ["O", 0.9646, 0.422, 0.4777], ["O", 0.5177, 0.7678, 0.9393], ["O", 0.8724, 0.8058, 0.7815], ["O", 0.1834, 0.5944, 0.9789], ["O", 0.1041, 0.8287, 0.5465], ["O", 0.0638, 0.1876, 0.6305], ["Al", 0.4293, 0.0348, 0.9228], ["O", 0.3283, 0.6264, 0.9099], ["O", 0.753, 0.3954, 0.9555], ["O", 0.5894, 0.1361, 0.6607], ["Al", 0.0304, 0.3042, 0.5938], ["O", 0.0962, 0.7519, 0.7083], ["O", 0.3692, 0.1499, 0.7464], ["Al", 0.4102, 0.7583, 0.893], ["O", 0.0065, 0.0139, 0.5021], ["O", 0.1995, 0.9003, 0.6112], ["Al", 0.9869, 0.0344, 0.7236], ["O", 0.2746, 0.7078, 0.6421], ["O", 0.4182, 0.5105, 0.825], ["O", 0.1273, 0.6156, 0.4621], ["O", 0.1125, 0.393, 0.676], ["O", 0.3135, 0.8215, 0.7446], ["Al", 0.2537, 0.3403, 0.5517], ["O", 0.113, 0.9823, 0.7448], ["O", 0.6031, 0.7753, 0.5527], ["O", 0.6597, 0.2093, 0.9091], ["O", 0.2156, 0.2747, 0.5025], ["O", 0.4374, 0.9895, 0.7915], ["Al", 0.9279, 0.2729, 0.8401], ["O", 0.3618, 0.3955, 0.9816]]}, "structure_after_r2scan": {"lattice_angstrom": [[11.361, 0.0, 0.0], [0.0, 11.361, 0.0], [0.0, 0.0, 31.768]], "sites_fractional": [["Ge", 0.9962, 0.0113, 0.4454], ["Ge", 0.2635, 0.28, 0.4513], ["Ge", 0.0159, 0.5112, 0.4408], ["Ge", 0.21, 0.7224, 0.44], ["Ge", 0.5149, 0.9988, 0.4468], ["Ge", 0.7147, 0.2239, 0.4399], ["Ge", 0.4594, 0.5153, 0.453], ["Ge", 0.7654, 0.7595, 0.4448], ["Ge", 0.1292, 0.372, 0.4009], ["Ge", 0.3698, 0.1258, 0.4099], ["Ge", 0.1099, 0.8755, 0.4016], ["Ge", 0.3644, 0.6314, 0.3987], ["Ge", 0.6105, 0.3917, 0.4087], ["Ge", 0.864, 0.1201, 0.3994], ["Ge", 0.6288, 0.8729, 0.4007], ["Ge", 0.876, 0.6263, 0.4006], ["Ge", 0.9983, 0.2486, 0.358], ["Ge", 0.249, 0.0007, 0.3605], ["Ge", 0.9965, 0.7489, 0.3555], ["Ge", 0.2489, 0.4964, 0.3556], ["Ge", 0.4956, 0.2509, 0.3614], ["Ge", 0.7468, 0.9955, 0.3547], ["Ge", 0.5, 0.7516, 0.3569], ["Ge", 0.7471, 0.4984, 0.3591], ["Ge", 0.125, 0.125, 0.3129], ["Ge", 0.375, 0.375, 0.3129], ["Ge", 0.125, 0.625, 0.3129], ["Ge", 0.375, 0.875, 0.3129], ["Ge", 0.625, 0.125, 0.3129], ["Ge", 0.875, 0.375, 0.3129], ["Ge", 0.625, 0.625, 0.3129], ["Ge", 0.875, 0.875, 0.3129], ["Ge", 0.0, 0.0, 0.2682], ["Ge", 0.25, 0.25, 0.2682], ["Ge", 0.0, 0.5, 0.2682], ["Ge", 0.25, 0.75, 0.2682], ["Ge", 0.5, 0.0, 0.2682], ["Ge", 0.75, 0.25, 0.2682], ["Ge", 0.5, 0.5, 0.2682], ["Ge", 0.75, 0.75, 0.2682], ["Ge", 0.125, 0.375, 0.2235], ["Ge", 0.375, 0.125, 0.2235], ["Ge", 0.125, 0.875, 0.2235], ["Ge", 0.375, 0.625, 0.2235], ["Ge", 0.625, 0.375, 0.2235], ["Ge", 0.875, 0.125, 0.2235], ["Ge", 0.625, 0.875, 0.2235], ["Ge", 0.875, 0.625, 0.2235], ["Ge", 0.0, 0.25, 0.1788], ["Ge", 0.25, 0.0, 0.1788], ["Ge", 0.0, 0.75, 0.1788], ["Ge", 0.25, 0.5, 0.1788], ["Ge", 0.5, 0.25, 0.1788], ["Ge", 0.75, 0.0, 0.1788], ["Ge", 0.5, 0.75, 0.1788], ["Ge", 0.75, 0.5, 0.1788], ["Ge", 0.125, 0.125, 0.1341], ["Ge", 0.375, 0.375, 0.1341], ["Ge", 0.125, 0.625, 0.1341], ["Ge", 0.375, 0.875, 0.1341], ["Ge", 0.625, 0.125, 0.1341], ["Ge", 0.875, 0.375, 0.1341], ["Ge", 0.625, 0.625, 0.1341], ["Ge", 0.875, 0.875, 0.1341], ["Ge", 0.0046, 0.0013, 0.0898], ["Ge", 0.2493, 0.2501, 0.0934], ["Ge", 0.9962, 0.5019, 0.0882], ["Ge", 0.2528, 0.7505, 0.0887], ["Ge", 0.5038, 0.9974, 0.0887], ["Ge", 0.7501, 0.2495, 0.087], ["Ge", 0.5028, 0.4981, 0.0901], ["Ge", 0.752, 0.744, 0.0866], ["Ge", 0.1286, 0.3738, 0.0499], ["Ge", 0.3695, 0.1253, 0.0501], ["Ge", 0.1256, 0.8735, 0.0443], ["Ge", 0.3874, 0.6303, 0.0456], ["Ge", 0.6102, 0.3661, 0.0422], ["Ge", 0.8972, 0.1392, 0.0442], ["Ge", 0.6309, 0.8755, 0.0416], ["Ge", 0.8729, 0.6162, 0.0372], ["Ge", 0.0496, 0.242, 0.9962], ["Ge", 0.2411, 0.0157, 0.0048], ["Ge", 0.9812, 0.7748, 0.9982], ["Ge", 0.2596, 0.4965, 0.0105], ["Ge", 0.4429, 0.2692, 0.9997], ["Ge", 0.7879, 0.9898, 0.0081], ["Ge", 0.5271, 0.7312, 0.9949], ["Ge", 0.7235, 0.4927, 0.9961], ["Al", 0.3336, 0.0866, 0.5615], ["O", 0.3175, 0.4598, 0.6509], ["Al", 0.4504, 0.5298, 0.5543], ["Al", 0.4825, 0.9849, 0.6522], ["O", 0.0464, 0.3225, 0.9508], ["Al", 0.6862, 0.3678, 0.9029], ["O", 0.8631, 0.3996, 0.7058], ["P", 0.1045, 0.0844, 0.873], ["O", 0.677, 0.6191, 0.719], ["O", 0.3257, 0.962, 0.9636], ["O", 0.8335, 0.5883, 0.6511], ["Al", 0.1565, 0.6273, 0.9273], ["Al", 0.8985, 0.3191, 0.5122], ["Al", 0.1028, 0.1305, 0.5094], ["O", 0.3837, 0.9068, 0.8857], ["O", 0.2518, 0.2191, 0.6779], ["O", 0.8272, 0.7858, 0.5567], ["P", 0.0563, 0.8609, 0.5907], ["O", 0.6445, 0.6366, 0.811], ["O", 0.9466, 0.9737, 0.6708], ["O", 0.5617, 0.1023, 0.754], ["O", 0.699, 0.6685, 0.4829], ["Al", 0.3371, 0.2742, 0.7235], ["O", 0.1, 0.7662, 0.7978], ["Al", 0.2751, 0.4773, 0.7924], ["O", 0.4874, 0.3065, 0.7029], ["Al", 0.1273, 0.3438, 0.9025], ["O", 0.2797, 0.7892, 0.4842], ["O", 0.3754, 0.0536, 0.617], ["O", 0.7613, 0.0176, 0.5384], ["O", 0.4757, 0.7004, 0.769], ["Al", 0.3867, 0.5975, 0.6483], ["O", 0.7424, 0.2263, 0.7089], ["Al", 0.7962, 0.2984, 0.6617], ["O", 0.5775, 0.4315, 0.5585], ["O", 0.0416, 0.7497, 0.9467], ["O", 0.7312, 0.0981, 0.9718], ["Al", 0.5967, 0.1882, 0.7105], ["O", 0.4515, 0.6084, 0.5037], ["O", 0.4517, 0.8341, 0.6333], ["O", 0.567, 0.0027, 0.9333], ["O", 0.7195, 0.751, 0.8834], ["Al", 0.9587, 0.752, 0.8184], ["O", 0.0046, 0.2267, 0.5385], ["O", 0.9051, 0.3697, 0.6311], ["Al", 0.1677, 0.455, 0.6398], ["Al", 0.7133, 0.6936, 0.5361], ["Al", 0.7801, 0.8903, 0.87], ["O", 0.4913, 0.9019, 0.4881], ["Al", 0.3312, 0.1988, 0.6314], ["O", 0.0829, 0.9856, 0.9062], ["O", 0.4371, 0.1672, 0.5344], ["O", 0.1019, 0.1293, 0.453], ["Al", 0.8687, 0.9179, 0.526], ["O", 0.2177, 0.0276, 0.529], ["Al", 0.0303, 0.5038, 0.8521], ["O", 0.0602, 0.5656, 0.6453], ["O", 0.9285, 0.8404, 0.8636], ["O", 0.8314, 0.9986, 0.7508], ["O", 0.3686, 0.3941, 0.4642], ["O", 0.7025, 0.5331, 0.8932], ["O", 0.1584, 0.5448, 0.8226], ["O", 0.4532, 0.2881, 0.618], ["O", 0.4228, 0.1913, 0.9512], ["O", 0.5125, 0.386, 0.8977], ["O", 0.1935, 0.0307, 0.8409], ["O", 0.1403, 0.7348, 0.8798], ["O", 0.5042, 0.6342, 0.8789], ["P", 0.7727, 0.9026, 0.776], ["O", 0.8038, 0.1528, 0.6291], ["Al", 0.0903, 0.2307, 0.6777], ["Al", 0.102, 0.7066, 0.6583], ["P", 0.3607, 0.6988, 0.7405], ["O", 0.8744, 0.8825, 0.9806], ["O", 0.8802, 0.2689, 0.7903], ["Al", 0.4927, 0.2905, 0.5627], ["Al", 0.4794, 0.6361, 0.8228], ["O", 0.8447, 0.3623, 0.5599], ["O", 0.9913, 0.763, 0.6166], ["O", 0.3511, 0.7297, 0.8368], ["O", 0.4421, 0.9693, 0.7092], ["Al", 0.2178, 0.8731, 0.5246], ["O", 0.6173, 0.1143, 0.4685], ["Al", 0.6833, 0.1336, 0.5218], ["Al", 0.4478, 0.7761, 0.516], ["O", 0.345, 0.84, 0.5549], ["O", 0.1378, 0.1179, 0.9853], ["O", 0.7385, 0.9429, 0.8203], ["Al", 0.6808, 0.6142, 0.6663], ["Al", 0.3233, 0.786, 0.6065], ["Al", 0.134, 0.8306, 0.7465], ["O", 0.4015, 0.1243, 0.877], ["P", 0.6742, 0.0827, 0.9274], ["O", 0.7756, 0.2404, 0.4923], ["O", 0.6919, 0.7409, 0.6312], ["O", 0.1222, 0.3953, 0.5879], ["O", 0.5415, 0.5399, 0.6514], ["Al", 0.5857, 0.8202, 0.6035], ["O", 0.0848, 0.5093, 0.9035], ["Al", 0.4083, 0.2662, 0.9015], ["Al", 0.9335, 0.0652, 0.6296], ["O", 0.6635, 0.8523, 0.7543], ["Al", 0.7222, 0.4313, 0.5835], ["O", 0.1617, 0.1872, 0.8954], ["O", 0.2899, 0.3718, 0.8948], ["Al", 0.6229, 0.6574, 0.9157], ["Al", 0.348, 0.0081, 0.8434], ["Al", 0.9458, 0.4787, 0.6685], ["Al", 0.7542, 0.6154, 0.8512], ["Al", 0.8719, 0.2752, 0.7387], ["O", 0.852, 0.863, 0.4721], ["Al", 0.6606, 0.1123, 0.6139], ["O", 0.7559, 0.583, 0.5727], ["O", 0.6332, 0.2027, 0.5684], ["O", 0.9868, 0.1193, 0.8532], ["O", 0.9113, 0.6074, 0.8373], ["O", 0.9716, 0.9662, 0.5849], ["O", 0.6387, 0.6217, 0.9732], ["Al", 0.3939, 0.4938, 0.8858], ["Al", 0.2034, 0.6955, 0.8307], ["Al", 0.6346, 0.7003, 0.7594], ["O", 0.2738, 0.3619, 0.7595], ["Al", 0.521, 0.3854, 0.6542], ["O", 0.9833, 0.1802, 0.7139], ["Al", 0.8328, 0.6927, 0.6075], ["O", 0.0366, 0.3513, 0.8538], ["P", 0.4402, 0.0407, 0.7511], ["O", 0.7992, 0.327, 0.8697], ["O", 0.2846, 0.6023, 0.7591], ["O", 0.2497, 0.205, 0.5843], ["Al", 0.0444, 0.8406, 0.9009], ["O", 0.408, 0.6703, 0.6978], ["O", 0.6747, 0.3663, 0.6351], ["O", 0.3642, 0.403, 0.5518], ["O", 0.4045, 0.6345, 0.5915], ["O", 0.6088, 0.9686, 0.6104], ["O", 0.7645, 0.012, 0.9017], ["O", 0.9476, 0.427, 0.4795], ["O", 0.5034, 0.7591, 0.9404], ["O", 0.8551, 0.7931, 0.7813], ["O", 0.1698, 0.587, 0.9807], ["O", 0.0855, 0.8142, 0.546], ["O", 0.0367, 0.1824, 0.6268], ["Al", 0.4156, 0.0271, 0.9247], ["O", 0.3117, 0.618, 0.9121], ["O", 0.7343, 0.3905, 0.9568], ["O", 0.5726, 0.1178, 0.6619], ["Al", 0.9852, 0.3035, 0.5903], ["O", 0.0757, 0.7438, 0.708], ["O", 0.3472, 0.1368, 0.7478], ["Al", 0.393, 0.7494, 0.8941], ["O", 0.9924, 0.0041, 0.5027], ["O", 0.1732, 0.8866, 0.612], ["Al", 0.9658, 0.0213, 0.7218], ["O", 0.2487, 0.6922, 0.6407], ["O", 0.3974, 0.5005, 0.8271], ["O", 0.1186, 0.6135, 0.4642], ["O", 0.088, 0.3816, 0.6792], ["O", 0.2919, 0.8122, 0.7445], ["Al", 0.2298, 0.3325, 0.5539], ["O", 0.0857, 0.9708, 0.7476], ["O", 0.5768, 0.7616, 0.5514], ["O", 0.6432, 0.2021, 0.9109], ["O", 0.2031, 0.265, 0.5039], ["O", 0.416, 0.9775, 0.7933], ["Al", 0.9112, 0.2606, 0.8424], ["O", 0.3564, 0.3934, 0.9845]]}, "definitions": "The barrier for holes is the channel's valence edge less the insulator's, and that for electrons is the insulator's conduction edge less the channel's. By our own rule, the glass's valence edge passes over one filled level for every 20 anions, which in oxides usually puts it 0.2 to 0.7 eV under the highest, and with nitrogen can put it further. Its conduction edge passes over up to as many empty levels that are spread over fewer than ten atoms.", "run_times": ["r²SCAN and HSE06 on the channel's crystal in our DFT code (8 atoms): 44 s on 16 vCPUs (Intel Xeon).", "melt, quench and vibrations of the glass with PET-MAD, 6 runs (125 atoms): 2,635 to 2,903 s each on 4 vCPUs (AMD EPYC).", "r²SCAN relaxation of the glass in our DFT code, 6 runs (125 atoms): 137 to 441 s each on 16 vCPUs (AMD EPYC, Intel Xeon).", "levels of the glass in our DFT code, once with HSE06 and twice with dielectric-dependent PBE0, 6 runs (125 atoms): 183 to 365 s each on 16 vCPUs (AMD EPYC, Intel Xeon).", "melt and quench of the insulator on the channel with PET-MAD, 10 runs (255 atoms): 787 to 2,068 s each on 16 vCPUs (AMD EPYC, Intel Xeon).", "r²SCAN relaxation of the stack in our DFT code, 10 runs (255 atoms): 232 to 495 s each on 16 vCPUs (AMD EPYC, Intel Xeon)."]}